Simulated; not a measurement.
{"formula": "BaBS3", "space_group": "P1", "property": "surface energy and band edges", "of": {"face": "(0 1 0)", "terminations": ["half a plane of Ba, with S at 0.46 Å beneath it as cut", "half a plane of Ba, with S at 0.82 Å beneath it as cut"]}, "method": {"name": "r²SCAN+rVV10 on a slab", "program": "dft"}, "notes": ["The cut leaves half of one plane on each side, and a face that ends in a whole plane can have very different values.", "The cut breaks 13.7 Ba–S (3.15 to 3.64 Å) bonds per nm², for the two new faces together.", "The slab's two sides differ, so its energy and stress are their means, and any pair of numbers is in the order of the terminations.", "The slab is bare and stoichiometric. A learned potential (PET-OMat) chose its cut.", "The remaining notes are on the crystal's structure and ground state.", "The gap in r²SCAN+rVV10 is typically 20 to 30% too narrow, by our tests."], "caution": "Some of these results are doubtful; see the notes after them.", "values": {"mean_surface_energy_J_per_m2": null, "ionisation_energy_eV": null, "electron_affinity_eV": null}, "structure": {"cell": {"a": 4.38, "b": 6.617, "c": 9.372, "alpha": 70.56, "beta": 78.41, "gamma": 89.7}, "sites": [["Ba", "1a", 0, 0, 0], ["Ba", "1a", 0.2081, 0.6814, 0.5655], ["B", "1a", 0.2783, 0.3272, 0.232], ["B", "1a", 0.5497, 0.592, 0.8777], ["S", "1a", 0.3848, 0.5874, 0.0752], ["S", "1a", 0.42, 0.0743, 0.2376], ["S", "1a", 0.5927, 0.3672, 0.8095], ["S", "1a", 0.638, 0.8687, 0.751], ["S", "1a", 0.8134, 0.6377, 0.3421], ["S", "1a", 0.9913, 0.3358, 0.3994]], "relaxed_in": "r²SCAN+rVV10", "starting_structure": "a calculated one from the Alexandria database", "slab": {"atoms": 80, "thickness_A": 24.9, "surface_cell": {"a": 8.76, "b": 9.37, "gamma": 101.6}}}, "ground_state": {"method": "r²SCAN+rVV10", "program": "dft", "energy_above_hull_meV_per_atom": 55, "magnetic_order": "none"}, "notes_on_the_results": {"notes": ["As cut, the slab has an electric field inside, from a polar cut or from charge that passes between its sides, and it wasn't relaxed. Another termination of this face needn't have one. Such a field tilts a slab's levels, and makes its energy depend on its thickness. So its figures are unreliable, and none is given as a value."], "on_the_method": {"known_error": "None applies, since it gives no value."}}, "run_times": {"this_property": ["The learned potential PET-OMat, first guess at the structure, which DFT may not use (10 atoms): 10 s on 4 vCPUs (Intel Xeon).", "The learned potential PET-OMat, screening and relaxations of candidate slabs, 6 runs (at most 128 atoms): from 63 s (1 face) to 7.0 min (15 faces) on 16 vCPUs, summing to 14 min.", "r²SCAN+rVV10 single point, 25 runs: from 11 s (20 atoms, 48 k-points) to 11 min (120 atoms, 24 k-points, cell with vacuum) on 16 vCPUs, summing to 52 min.", "r²SCAN+rVV10 single point, 5 runs (10 atoms): from 7 s to 18 s (both of those: 72 k-points) on 4 vCPUs, summing to 67 s.", "r²SCAN+rVV10 single point with band energies (10 atoms, 36 k-points, bands at 1 k-point): 12 s on 4 vCPUs (Intel Xeon).", "HSE06 single point with band energies (10 atoms, 36 k-points, bands at 3 k-points): 27 s on 16 vCPUs (Intel Xeon).", "Together these used 18 vCPU-hours.", "These runs were for 9 cuts of its faces together."]}}